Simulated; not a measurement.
{"formula": "HoZn3", "space_group": "Pnma", "property": "surface energy and work function", "of": {"face": "(1 0 1)", "termination": "HoZn, with Zn at 0.64 Å beneath it as cut"}, "method": {"name": "r²SCAN on a slab", "program": "our DFT code", "known_error": "In our r²SCAN tests, work functions were 0.2 eV too low on average and up to 0.7 (37 faces of 16 crystals), and five elements' mean surface energies within 21% of measurement; compounds' are untested."}, "notes": ["The surface stress is rough: in our test on one face of a metal, it went from 0.8 to 1.9 N/m with the mesh and the thickness.", "The cut breaks 31.1 Ho–Zn (2.95 to 3.39 Å) and 15.6 Zn–Zn (2.54 to 2.76 Å) bonds per nm², for the two new faces together.", "The slab is bare and stoichiometric. A learned potential (PET-OMat) chose its cut and starting positions, from which r²SCAN relaxed it, with its middle held. A reconstruction may have been missed, and no other thickness was tried.", "The remaining notes are on the crystal's structure and ground state.", "Ho is calculated as trivalent, with its 4f electrons held in the core, so their moment and levels are left out. Its PAW file is pslibrary's, regenerated with an added f projector that was set by agreement with VASP."], "caution": "The crystal's structure or ground state is in some doubt; see the notes after the results.", "values": {"surface_energy_J_per_m2": 1.46, "work_function_eV": 3.64, "tensile_surface_stress_averaged_over_directions_N_per_m": 0.7, "outer_atoms_move_out_from_slab_middle_A": {"Zn": 0.02, "Ho": -0.2}}, "structure": {"cell": {"a": 6.62, "b": 4.308, "c": 9.925}, "sites": [["Ho", "4c", 0.2198, 0.25, 0.1615], ["Zn", "4c", 0.0831, 0.25, 0.8534], ["Zn", "4c", 0.2795, 0.25, 0.4563], ["Zn", "4c", 0.4624, 0.25, 0.895]], "relaxed_in": "r²SCAN", "starting_structure": "a measured one from the Crystallography Open Database", "slab": {"atoms": 32, "thickness_A": 11.0, "surface_cell": {"a": 4.31, "b": 11.93, "gamma": 90.0}}}, "ground_state": {"method": "r²SCAN", "program": "our DFT code", "energy_above_hull_meV_per_atom": 0, "magnetic_order_without_4f_moments": "none"}, "notes_on_the_results": {"notes": ["Another cut of this face gives 1.38 J/m².", "The remaining notes are on the crystal's structure and ground state.", "Only estimates put some other structures of this formula higher, so one may still be lower. They rest partly on a stored DFT result in VASP's r²SCAN, shifted by a fit to the scale of our DFT code's r²SCAN, and partly on a structure that a learned potential relaxed, and DFT didn't."]}, "run_times": {"this_property": ["The learned potential PET-OMat, first guess at the structure, which DFT may not use (16 atoms): 10 s on 4 vCPUs (AMD EPYC).", "The learned potential PET-OMat, screening and relaxations of candidate slabs, 3 runs (at most 112 atoms): from 1.7 min (1 face) to 5.9 min (14 faces) on 16 vCPUs (AMD EPYC), summing to 9.3 min.", "Our DFT code, r²SCAN relaxation in a fixed cell, 6 runs (cell with vacuum): from 24 s (32 atoms, 36 k-points, 4 steps) to 2.1 min (64 atoms, 20 k-points, 5 steps) on 16 vCPUs (AMD EPYC), summing to 5.2 min.", "Our DFT code, r²SCAN single point, 10 runs: from 20 s (16 atoms, 819 k-points) to 2.7 min (64 atoms, 42 k-points, cell with vacuum) on 16 vCPUs (AMD EPYC), summing to 8.0 min.", "Together these used 6.0 vCPU-hours.", "These runs were for 6 cuts of its faces together."]}}